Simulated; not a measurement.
{"formula": "PbB4O7", "space_group": "Pmn2_1", "property": "point defect", "of": {"defect": "N on O's site", "site": ["O", "4b", 0.2194, 0.872, 0.3197]}, "method": {"name": "r²SCAN supercell at one k-point, searched from several starting structures in PBEsol, relaxed in VASP, given its energies by single points in our DFT code, corrected for its size, and set against HSE06's band edges", "program": "VASP 6.6.1 for the supercells' structures, with our DFT code for their energies, our DFT code for the band edges and the permittivity, and pydefect 0.10.1 for the correction", "known_error": "Twenty-four acceptors' levels were 0.26 eV from measured ones on average, and mostly too deep; formation energies were 0.5 eV off for Schottky and Frenkel pairs, nearly all in halides, and a like calculation of neutral oxygen vacancies was 0.8 eV off. All those tests but the oxygen vacancies' had VASP's energies for the supercells, and not our DFT code's. The cells weren't relaxed again in our DFT code, which would usually change the energies only slightly. A capture's relaxation and emission peak are more sensitive to that."}, "notes": ["Only the nearest neighbours are listed, so longer bonds may be left out. In such a compound of Pb, HSE06's gap may be too wide as well as too narrow, and the levels' depths err with it. The edges' error also passes into the formation energies of charged states, and of those with a shallow or localised carrier.", "The remaining notes are on the crystal's structure and ground state.", "The gap in r²SCAN is typically 20 to 30% too narrow, by our tests.", "With spin–orbit coupling a gap in r²SCAN is usually too narrow, so it needn't be nearer the real one than the gap without."], "caution": "Some of these results are doubtful; see the notes after them.", "values": {"host_band_gap_eV": 5.63, "stable_charges": null, "transition_levels": [{"charges": "+2/+1", "above_valence_band_eV": null, "below_conduction_band_eV": null}, {"charges": "+1/0", "above_valence_band_eV": null, "below_conduction_band_eV": null}, {"charges": "0/-1", "above_valence_band_eV": 1.61, "below_conduction_band_eV": 4.02}], "formation_energy_with_fermi_level_at_valence_band_top_eV": {"+2": null, "+1": null, "0": 2.19, "-1": 3.8}, "formation_energy_with_fermi_level_in_mid_gap_eV": 0.98, "growth_for_these_energies": {"favours_the_defect": "most", "chemical_potentials_from_elements_at_0_K_eV": {"N": -1.03, "O": -3.17}, "in_equilibrium_with": ["N₂ gas at 1000 K and 1 bar", "elemental Pb", "solid BN from the Materials Project"]}, "unpaired_electrons": {"+2": null, "+1": 0, "0": 1, "-1": 0}, "capture_of_a_carrier": {"charge_before": 0, "captures": "electron", "zero_phonon_line_eV": 4.02, "relaxation_energy_eV": 1.28, "mean_phonon_energy_meV": 115, "huang_rhys_factor": null, "classical_barrier_to_nonradiative_capture_eV": 1.47, "emission_peak_if_radiative_eV": 2.74, "emission_width_at_300_K_eV": 0.91}}, "structure": {"cell": {"a": 10.858, "b": 4.46, "c": 4.249}, "sites": [["Pb", "2a", 0, 0.1962, 0], ["B", "4b", 0.1221, 0.6741, 0.4926], ["B", "4b", 0.2485, 0.8233, 0.9653], ["O", "2a", 0, 0.7641, 0.3852], ["O", "4b", 0.1367, 0.7304, 0.8245], ["O", "4b", 0.1446, 0.3609, 0.419], ["O", "4b", 0.2194, 0.872, 0.3197]], "relaxed_in": "r²SCAN", "starting_structure": "a measured one from the Crystallography Open Database"}, "ground_state": {"method": "r²SCAN", "program": "our DFT code", "energy_above_hull_meV_per_atom": 0, "magnetic_order": "none"}, "notes_on_the_results": {"notes": ["Charges from +3 to −1 were calculated, in a supercell of 120 atoms whose images lie 9.6 Å apart. There, at one mean-value k-point, away from Γ, VASP relaxed 17 defect structures with PBEsol, and then, with r²SCAN, the best at each charge that the defect held. A relaxation stops, often at its first step in the second functional, once it is predicted to gain under 4 meV more in the first or 8 meV in the second, and that gain is counted. One that runs out of steps may have up to 50 meV left. The size correction (after Kumagai and Oba) uses a static permittivity of 12 to 22 by axis. Of three sites it is on the one that is lowest at a charge of −1, by 0.95 and 0.99 eV in PBEsol. Its other charges were started only there, and on another site its levels may differ. Of the four sites that O has, only three were calculated.", "Aligned by the mean electrostatic potential, HSE06's valence-band top lies 0.65 eV below r²SCAN's, and its conduction-band bottom 0.17 eV above r²SCAN's, whose gap is 4.80 eV with the supercell's settings. These values leave out spin–orbit coupling, which narrows the ground state's gap by 0.58 eV. Unless it is said below, a deep level stays put while those edges move, so its depth changes by that edge's shift.", "The formation energies and levels are from single points in our DFT code with r²SCAN, at the same k-point, on the structures that VASP relaxed: the perfect cell's and the defect's at charges of +3, +2, +1, 0 and −1. The elements' energies are our DFT code's too, as the chemical potentials are. The structures, the spins, the orbitals that decide which states count and the relaxation that follows a capture are VASP's. So are r²SCAN's own gap and band edges above.", "At a charge of −1, it has 3 B at 1.50 Å, where O had 3 B at 1.53 to 1.56 Å. At a charge of 0, with one unpaired electron and 69% of the atoms' spin on one N, it has 3 B at 1.56 Å, where O had 3 B at 1.53 to 1.56 Å. At a charge of +2, with one unpaired electron and 62% of the atoms' spin on one N, it has 1 O at 1.40 Å and 2 B at 1.51 to 1.59 Å, where O had 3 B at 1.53 to 1.56 Å (of which 1 B is now 2.48 Å away), and lies 0.6 Å off the site.", "At a charge of +1 it or the atoms near it can rearrange, but the best such structure that was found seems to miss being stable by 0.78 eV (which isn't settled) where it comes nearest: it has 3 B at 1.58 to 1.64 Å and 1 O at 1.58 Å, where O had 3 B at 1.53 to 1.56 Å, and one O atom has moved 0.7 Å towards the defect's site.", "At a charge of 0 the defect can capture an electron from the conduction-band bottom, which frees 4.02 eV. The atoms then move, by 3.8 amu^½ Å in mass-weighted distance, and give 1.28 eV to phonons, so the emission peaks at 2.74 eV. Of that relaxation, 0.40 eV is the correction for the cell's size, mostly for the ions' polarisation beyond it. The motion and its forces are only those within the cell. By the forces that set off that motion, the phonons' mean energy is 115 meV, and so the Huang–Rhys factor is 11. That makes the band 0.90 eV wide at half its height in the cold, and 0.91 eV at 300 K. The two states' parabolas cross 1.5 eV up, which is the classical barrier to capture without light. Any error in HSE06's gap passes into these energies. Stiff modes rule the phonons' mean energy, and far softer ones the atoms' motion, so that Huang–Rhys factor can't be trusted. In our tests in GaN, this method's emission peaks were 0.15 to 0.9 eV too low.", "This method gives each carrier all of its band edge's move from r²SCAN to HSE06, or none of it, though a carrier may really take a part. Carriers that several atoms near the defect share are given none, which may leave the calculated state too low at a charge of +3. So the energy at a charge of +3 turns on that, and isn't settled.", "The closed shell at a charge of +1 came out unstable beside a stable open one, from whose structure it wasn't started. So a lower form or spin of it may have been missed, and its energy and levels aren't settled.", "N₂ and O₂ are taken as no richer than at 1000 K and 1 bar, and all else is at 0 K. With the Fermi level less than 1.83 eV below the conduction-band bottom its energy is below zero, so it would form until it had pushed the Fermi level back.", "With two or more holes, this defect may have a lower structure than the search found, since the atoms around it can then bond or move in more ways than were tried. So the values that this is likeliest to change aren't given, and the others are for the structures that were found."]}, "run_times": {"this_property": ["Our DFT code, r²SCAN single point, 7 runs: from 11 s (24 atoms, 60 k-points) to 75 s (120 atoms, 1 k-point, spin-polarised) on 4 vCPUs, summing to 4.8 min.", "Our DFT code, HSE06 single point with band energies (24 atoms, 36 k-points, bands at 3 k-points): 42 s on 16 vCPUs (AMD EPYC).", "Our DFT code, r²SCAN single point with band energies (24 atoms, 147 k-points, bands at 4 k-points): 23 s on 4 vCPUs (Intel Xeon).", "Our DFT code, r²SCAN DFPT Γ-point phonons, permittivity and Born charges with their ground state (24 atoms, 60 k-points, further k-points of its own for the field's response): 50 s on 16 vCPUs (AMD EPYC).", "pydefect, finite-size charge corrections, 20 runs: 1 to 2 s each on 4 vCPUs (AMD EPYC), summing to 35 s.", "Its runs, timed or not, include those on the perfect crystal, and any on an element, but not those behind its hull of competing phases."]}}